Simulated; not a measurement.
{"formula": "ZnGa2O4", "space_group": "Fd-3m", "property": "the phonon spectrum, its stability, and the vibrational entropy and zero-point energy", "method": {"name": "harmonic phonons, starting from the crystal as relaxed in r²SCAN", "program": "dft", "settings": {"functional": "PBEsol"}, "run_in": "PBEsol", "as_run": ["The crystal was first relaxed again in that method, from 10.31 to 10.36 Å³ per atom.", "The LO–TO splitting is from Born charges and ε∞ found by perturbation theory with PBEsol."], "by_quantity": ["standard entropy: PBEsol, harmonic, at 298 K, on the crystal relaxed again in that", "heat capacity: PBEsol, harmonic, at constant volume, at 298 K, on the crystal relaxed again in that", "highest phonon at Γ without LO–TO splitting: PBEsol, harmonic, on the crystal relaxed again in that"], "in_general": "Force constants come from frozen waves, after relaxing the crystal again if the functional is another, and the LO–TO splitting from Born charges. Anharmonicity is left out, so a structure that heat keeps stable can have imaginary modes. Soft modes depend strongly on the cell, and therefore on the functional. Nine in ten simple crystals' entropies lie within 6% of measured ones (76 tests; CRC Handbook; Robie and Hemingway, 1995). The DFT code gives the forces and Born charges. Our own scripts find the force constants and frequencies at the calculated wavevectors. phonopy interpolates between them, and the scripts sum over its modes."}, "notes": ["Harmonic phonons with PBEsol, by frozen waves at 3 distinct wavevectors, interpolated by phonopy from a superlattice that is at least 11 Å across. The crystal was first relaxed again in that method, from 10.31 to 10.36 Å³ per atom. The LO–TO splitting is from Born charges and ε∞ found by perturbation theory with PBEsol.", "Dispersion: every mode's frequency in cm⁻¹ along three lines from Γ, in the reciprocal axes of the conventional cell, up to the wave that doubles the primitive cell. A point with * is interpolated. At ζ = 0 the modes have the field of a long wave along that line."], "structure": {"origin_choice": 2, "cell": {"a": 8.328}, "sites": [["Zn", "8a", 0.125, 0.125, 0.125], ["Ga", "16d", 0.5, 0.5, 0.5], ["O", "32e", 0.2616, 0.2616, 0.2616]], "relaxed_in": "r²SCAN", "starting_structure": "a calculated one from the Materials Project"}, "values": {"has_no_imaginary_phonon_by_PBEsol": true, "lowest_optical_phonon_at_Γ_(negative_if_imaginary)_by_PBEsol_in_cm⁻¹": 127, "highest_phonon_at_Γ_without_the_LO_shift_by_PBEsol_in_cm⁻¹": 683, "lowest_phonon_among_the_waves_that_double_the_cell_(negative_if_imaginary)_by_PBEsol_in_cm⁻¹": 89, "most_imaginary_phonon_(negative_or_0_if_there_is_none)_by_PBEsol_in_cm⁻¹": 0, "top_of_the_phonon_spectrum_by_PBEsol_in_cm⁻¹": 683, "mean_phonon_frequency_by_PBEsol_in_cm⁻¹": 360, "ratio_of_the_lowest_phonon_gap's_upper_edge_to_its_lower_(1_if_there_is_no_gap)_by_PBEsol": 1.03, "zero-point_energy_by_PBEsol_in_meV_per_atom": 67.0, "vibrational_entropy_at_298_K_by_PBEsol_in_J/(K·mol_of_atoms)": 17.9, "harmonic_heat_capacity_at_298_K_by_PBEsol_in_J/(K·mol_of_atoms)": 19.1}, "notes_on_the_results": {"notes": ["Structure in PBEsol: {\"group\": \"Fd-3m\", \"origin\": 2, \"cell\": {\"a\": 8.339}, \"sites\": [[\"Zn\", \"8a\", 0.125, 0.125, 0.125], [\"Ga\", \"16d\", 0.5, 0.5, 0.5], [\"O\", \"32e\", 0.2613, 0.2613, 0.2613]]} Neighbours: Zn has 4 O at 1.97 Å [ZnO₄ tetrahedron]. Ga has 6 O at 1.99 Å [GaO₆ octahedron, angles 84 to 96°]. O has 1 Zn at 1.97 Å and 3 Ga at 1.99 Å. The shortest Ga–Ga distance is 2.95 Å, Zn–Ga 3.46 Å and Zn–Zn 3.61 Å.", "Stability: no mode is imaginary at the wavevectors that were calculated, and the interpolation finds none between them, though it can miss a weak instability to a uniform strain.", "At Γ the optical modes are at 127 (×3), 168 (×3), 178 (×3), 209 (×2), 322 (×3), 323 (×3), 356 (×2), 384 (×3), 392, 408 (×3), 451 (×3), 531 (×2), 542 (×3), 582 (×3), 672 and 683 cm⁻¹. That is without the field of a longitudinal wave, which raises no mode above the highest. No mode elsewhere is higher.", "On the zone's boundary, where a wave doubles the cell, the lowest mode at each point is 89 cm⁻¹ at L and 117 cm⁻¹ at X. The softest has 61% of its kinetic energy on Ga, 20% on Zn and 19% on O, and moves the atoms mostly across the wavevector. Ga moves furthest.", "Branches, with each element's share of their kinetic energy: 40 from 0 to 644 cm⁻¹ (55% O, 30% Ga, 15% Zn); 2 from 661 to 683 cm⁻¹ (98% O). The gap between them is 17 cm⁻¹ wide, and the frequency of its upper edge is 1.03 times that of its lower edge.", "The mean frequency is 360 cm⁻¹. By element it is 188 for Zn, 234 for Ga and 467 for O. At 298 K the root-mean-square displacement along one axis is 0.072 Å for Zn, 0.064 Å for Ga and 0.068 Å for O.", "The zero-point energy is 67.0 meV per atom, and the vibrational free energy, with it, is 43 meV per atom at 298 K, −38 at 600 K and −202 at 1000 K. At 298 K the entropy is 17.9 and the heat capacity at constant volume 19.1 J/(K·mol of atoms), which is 76% of 3R. These leave out anharmonicity and thermal expansion.", "Along (ζ, 0, 0), ζ = 0: 0 (×3), 127 (×3), 168 (×2), 170, 178 (×3), 209 (×2), 322 (×2), 323 (×3), 331, 356 (×2), 384 (×2), 392, 408 (×3), 451 (×3), 504, 531 (×2), 542 (×2), 582 (×3), 644, 672, 683; ζ = 1/2*: 77 (×2), 125, 127 (×2), 144, 156, 173 (×2), 179, 190 (×2), 201, 231, 303 (×2), 313, 326, 345, 346 (×2), 365, 390 (×2), 399, 404 (×2), 436, 474 (×2), 476, 517, 519, 527, 538 (×2), 574 (×2), 594, 633, 667, 678; ζ = 1: 117 (×2), 120 (×2), 167 (×2), 167 (×2), 176 (×2), 216 (×2), 236 (×2), 258 (×2), 314 (×2), 334 (×2), 375 (×2), 389 (×2), 398 (×2), 463 (×2), 484 (×2), 523 (×2), 533 (×2), 535 (×2), 547 (×2), 616 (×2), 664 (×2).", "Along (ζ, ζ, 0), ζ = 0: as above; ζ = 1/2*: 80, 110, 127, 134, 135, 155, 160, 163, 173, 182, 196, 207, 219, 243, 283, 288, 299, 336, 346, 352, 353, 366, 380, 389, 395, 400, 437, 444, 469, 474, 497, 506, 523, 532, 535, 546, 566, 567, 602, 636, 663, 674; ζ = 1: 117 (×2), 120 (×2), 167 (×2), 167 (×2), 176 (×2), 216 (×2), 236 (×2), 258 (×2), 314 (×2), 334 (×2), 375 (×2), 389 (×2), 398 (×2), 463 (×2), 484 (×2), 523 (×2), 533 (×2), 535 (×2), 547 (×2), 616 (×2), 664 (×2).", "Along (ζ, ζ, ζ), ζ = 0: as above; ζ = 1/4*: 55 (×2), 122, 126, 132 (×2), 166 (×2), 174, 176 (×2), 187, 222 (×2), 309 (×2), 312, 331 (×2), 337, 370 (×2), 374, 385 (×2), 400, 420 (×2), 462 (×2), 470, 519, 523 (×2), 541 (×2), 576 (×2), 593, 642, 669, 680; ζ = 1/2: 89 (×2), 120 (×2), 124, 159, 162 (×2), 189, 192 (×2), 231, 231 (×2), 264, 292 (×2), 332 (×2), 357, 357, 378 (×2), 385, 400 (×2), 432 (×2), 486 (×2), 487, 499 (×2), 535, 550 (×2), 563 (×2), 610, 633, 668, 674."]}, "run_times": {"this_calculation": ["PBEsol single point, 17 runs: from 1 s (14 atoms, 4×4×4 k-mesh) to 46 s (28 atoms, 64 k-points) on 4 vCPUs (Intel Xeon), summing to 7.8 min.", "PBEsol relaxation (14 atoms, 4×4×4 k-mesh, 4 steps): 5 s on 4 vCPUs (Intel Xeon).", "PBEsol single point with band energies, 2 runs (14 atoms, 4×4×4 k-mesh): 2 s (bands at 9 k-points) and 6 s (bands at 33 k-points) on 4 vCPUs (Intel Xeon).", "PBEsol DFPT permittivity and Born charges with their ground state (14 atoms, 5×5×5 k-mesh, 6×6×6 k-mesh for the field's response in a reduced basis): 41 s on 4 vCPUs (Intel Xeon).", "phonopy, phonon spectrum and thermal properties from given force constants (14 atoms): 6 s on 4 vCPUs (Intel Xeon).", "phonopy, phonon dispersion from given force constants (14 atoms): 2 s on 4 vCPUs (Intel Xeon).", "Together these used 35 vCPU-minutes."]}}